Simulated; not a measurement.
{"formula": "BiSbS3", "space_group": "Pnma", "property": "Bader charges", "method": {"name": "r²SCAN+rVV10, with Bader's analysis of the density", "program": "our DFT code", "known_error": "In our tests on over 100 crystals, our DFT code's and VASP's mean charges of an element differed by 0.01 e in the median, and by about 0.3 e at most, in perchlorates, where our DFT code's match a calculation with all the electrons."}, "notes": ["Sites are numbered by element in the order of the structure's list, and are given only where an element's atoms differ by 0.05 e or more.", "A Bader charge is not an oxidation state: in a salt it's usually smaller, and in an alloy it also counts how the atoms share the space.", "Our own script averages the atoms' charges, and gives any maximum of the density on a bond between two like atoms of a non-metal or metalloid to those atoms.", "The values leave out spin–orbit coupling.", "The remaining notes are on the crystal's structure and ground state.", "Without spin–orbit coupling, the gap in r²SCAN+rVV10 of a compound of Pb, Bi or Po can be far wider than the real one, as it is in PbTe and Bi₂Te₃.", "With spin–orbit coupling a gap in r²SCAN+rVV10 is usually too narrow, so it needn't be nearer the real one than the gap without."], "values": {"mean_charges_e": {"Bi": 1.35, "Sb": 1.28, "S": -0.88}, "charges_of_unlike_sites_e": {"S1": -0.91, "S2": -0.85, "S3": -0.88}, "mean_basin_volumes_Å3": {"Bi": 22.8, "Sb": 21.6, "S": 26.5}}, "structure": {"cell": {"a": 11.317, "b": 3.932, "c": 11.14}, "sites": [["Bi", "4c", 0.0083, 0.25, 0.1695], ["Sb", "4c", 0.3481, 0.25, 0.9595], ["S", "4c", 0.0501, 0.25, 0.624], ["S", "4c", 0.2069, 0.25, 0.3097], ["S", "4c", 0.3775, 0.25, 0.56]], "relaxed_in": "r²SCAN+rVV10", "starting_structure": "a calculated one from the Materials Project"}, "ground_state": {"method": "r²SCAN+rVV10", "program": "our DFT code", "energy_above_hull_meV_per_atom": 2, "magnetic_order": "none"}, "run_times": {"this_property": ["Our DFT code, r²SCAN+rVV10 single point with Bader charges (20 atoms, 90 k-points): 13 s on 16 vCPUs (AMD EPYC)."]}}